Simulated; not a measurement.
{"material": "amorphous SiO₂/largely crystalline HfO₂ with an oxide layer of 50% Ac and 50% Ge", "family": "dipole layers between amorphous silica and largely crystalline hafnia", "design": {"dopant": "Ge", "codopant": "Ac", "share": 50}, "added_cations_1e14_per_cm2": {"Ac": 3.63, "Ge": 3.63}, "method": "Learned potentials made this structure. NEP89 quenched the two films, and PET-MAD relaxed them, and then, with every mass set to 25 u, melted the middle of the stack at 5000 K, held it at 3200 K for 4.5 ps, cooled it to 1400 K in 9 ps and then to 100 K, and relaxed it. r²SCAN at 500 eV (PAW, Γ point, dipole correction) then relaxed it for up to 12 steps, towards 0.12 eV/Å. Atoms tagged 0 stayed where the potentials put them, and those tagged 2 moved as one body. The undoped stacks' and crystalline oxides' values were calculated beforehand in the DFT code, with the same PAW files. A threshold shift is the vacuum step of a blank, which is the same stack with a layer of HfO₂, less this stack's.", "check_against_measurements": "This method missed its check: for six elements, differences between mean shifts were 0.32 V off, where 0.25 was allowed and predicting no change gives 0.44. That supports a large change's direction, and not its size. The other quantities are unchecked. No measured shift was compared for Ac. No measured shift was compared for Ge.", "limits": "There is no silicon channel, gate metal or fixed charge, and the layer was put at the interface by hand. The potentials have no explicit long-range electrostatics. PET-MAD's energies favour large dipoles more than r²SCAN's do, so it probably exaggerates differences between layers. The slab's free faces can set its gap. The melt's height is fixed by an assumed volume for each oxide, which the added thickness mostly repeats.", "note": "This is one small glass. Its step scatters from glass to glass by 0.6 to 1.2 V, depending on the layer, so only the mean of many is a prediction. A state's shares are as the DFT code divides it among the atoms, and another division would give other shares.", "zero_of_the_shifts": "The blank only adds HfO₂ to HfO₂, which should shift nothing, yet its vacuum step lies 0.26 ± 0.05 V from that of the stack with no layer, for an unknown cause. So the zero of these shifts is unsure by about that much, and those from the blank were mostly more negative than the measured ones.", "threshold_shift_of_all_cells_V": {"mean": -0.442, "standard_error": 0.082, "cells": 124, "mean_from_the_stack_with_no_layer": -0.177}, "r2SCAN": {"vacuum_step_hafnia_less_silica_eV": -0.771, "slab_gap_eV": 4.427, "highest_filled_state_shares": {"O": 0.95, "Si": 0.0, "Hf": 0.01, "Ge": 0.02, "Ac": 0.02}, "lowest_empty_state_shares": {"O": 0.41, "Si": 0.0, "Hf": 0.58, "Ge": 0.0, "Ac": 0.01}, "threshold_shift_V": -0.813, "largest_force_left_eV_per_angstrom": 0.063, "dopants": {"Ac": {"effective_coordination_number": 5.96, "oxygen_bond_angstrom": 2.561, "share_of_its_oxygens_on_Si": 0.2, "share_of_its_oxygens_on_Hf": 0.8}, "Ge": {"effective_coordination_number": 4.43, "oxygen_bond_angstrom": 1.789, "share_of_its_oxygens_on_Si": 0.29, "share_of_its_oxygens_on_Hf": 0.59}}, "Si_O_Si_bridges": 43, "oxygens_on_one_Si": 10, "O_O_bonds": 0}, "structure_from_the_learned_potentials": {"cell_angstrom": [10.5, 10.5, 30.0], "elements": "O O Si O O O O Si O O O Si O O O Si O Si Si O O O O O O O Si O Si Si O O O Si O O Si O Si O Si O O O O Si O O Si O Si O O O O Si O O Si O O Si Si O O Si Si O Si Si O O O Hf O Hf O Hf Hf Hf Hf Hf O O O O O Hf O O O O O O O Hf O Hf O Hf O Hf O O Hf O Hf O Hf O O O Hf O O O O Hf O O O O O Hf O Hf Hf O O O Hf O Hf O O O O Hf O Hf O O O O Ge O Ac Ac O O O O O Ge O O Ge O O O O O Ac O Ge Ac", "tags": "0111011001111001111101001101100101010000011001100000110001111011000011011112221212222212111212112221222111221211112221221212112112111111222221211111111111111111111111", "positions_angstrom": [[8.967, 6.445, 8.505], [8.001, 9.094, 12.406], [2.854, 3.106, 11.788], [4.843, 6.959, 9.891], [9.405, 0.626, 8.391], [7.325, 6.813, 13.246], [9.443, 4.883, 10.702], [9.169, 3.607, 6.636], [5.308, 5.463, 5.678], [4.346, 6.315, 14.175], [8.473, 8.526, 17.018], [7.073, 7.785, 11.975], [3.103, 7.456, 11.866], [7.286, 8.563, 8.269], [1.901, 3.538, 7.918], [0.69, 1.228, 12.054], [8.736, 0.717, 10.928], [2.075, 4.399, 9.269], [9.719, 0.013, 9.861], [3.334, 9.261, 10.078], [4.008, 9.13, 7.758], [3.67, 4.706, 9.444], [6.119, 5.39, 8.11], [0.86, 5.498, 9.179], [4.514, 0.195, 12.014], [7.483, 1.084, 13.25], [3.455, 10.267, 8.754], [6.44, 1.471, 10.777], [4.192, 8.084, 10.838], [6.698, 5.622, 6.558], [3.082, 10.198, 5.596], [0.634, 0.386, 10.628], [2.336, 0.606, 7.93], [7.498, 10.0, 13.667], [7.866, 4.524, 6.211], [2.194, 1.745, 12.37], [9.377, 0.523, 6.764], [7.292, 7.122, 6.203], [1.704, 3.716, 6.316], [3.676, 7.601, 5.462], [1.979, 0.696, 6.335], [0.258, 0.284, 13.314], [5.99, 9.566, 14.029], [3.804, 6.419, 7.642], [4.608, 0.813, 9.276], [3.971, 4.688, 14.209], [3.175, 4.26, 12.867], [8.884, 2.026, 6.312], [8.414, 7.812, 9.18], [9.402, 3.874, 8.222], [4.685, 5.792, 8.833], [0.396, 0.261, 6.187], [1.816, 3.614, 10.654], [5.433, 4.038, 14.48], [2.661, 4.949, 5.753], [9.754, 5.168, 9.126], [0.123, 4.007, 5.954], [9.652, 4.657, 13.402], [7.694, 1.65, 11.711], [4.633, 1.224, 14.394], [7.714, 7.303, 10.57], [7.172, 8.71, 6.635], [9.384, 3.905, 11.986], [4.247, 2.673, 11.137], [8.358, 9.813, 6.266], [4.127, 9.036, 6.141], [3.829, 6.07, 6.06], [2.122, 2.226, 5.759], [4.604, 10.33, 13.603], [4.882, 1.24, 10.819], [5.762, 9.239, 5.969], [9.553, 8.898, 9.644], [6.983, 0.698, 16.321], [4.768, 2.746, 18.835], [7.769, 3.483, 15.562], [3.793, 9.439, 23.003], [0.291, 5.558, 24.483], [2.04, 1.603, 24.106], [2.038, 0.371, 20.376], [7.288, 4.195, 23.013], [5.585, 5.555, 20.346], [2.041, 6.855, 24.111], [9.031, 5.605, 22.531], [7.293, 8.003, 24.538], [9.028, 0.355, 22.52], [0.29, 8.001, 24.533], [0.627, 9.37, 15.44], [0.29, 4.192, 23.008], [7.342, 9.716, 20.818], [2.144, 9.776, 18.678], [7.174, 6.835, 20.2], [5.543, 8.325, 22.722], [2.694, 3.092, 18.388], [2.039, 5.604, 22.527], [4.281, 6.958, 19.477], [2.122, 9.144, 16.816], [7.288, 2.75, 24.535], [7.29, 9.441, 23.003], [9.037, 3.079, 22.719], [6.038, 2.183, 15.461], [9.04, 8.325, 22.719], [0.289, 9.44, 23.004], [7.285, 0.308, 24.477], [9.417, 5.841, 15.804], [7.906, 8.431, 18.975], [4.674, 2.416, 16.871], [9.036, 1.604, 24.105], [5.539, 3.078, 22.721], [1.863, 3.797, 20.112], [5.542, 5.607, 22.529], [1.449, 5.416, 19.042], [0.583, 4.068, 16.793], [8.843, 5.522, 20.364], [2.058, 0.785, 16.176], [3.792, 0.305, 24.476], [2.042, 3.076, 22.716], [0.291, 2.748, 24.528], [5.449, 10.495, 20.39], [5.538, 0.356, 22.517], [3.791, 8.0, 24.533], [3.787, 4.267, 20.778], [2.041, 8.325, 22.719], [5.816, 9.244, 18.798], [5.542, 6.854, 24.116], [1.665, 7.049, 14.233], [9.706, 3.795, 15.268], [5.538, 1.601, 24.106], [9.681, 1.063, 16.212], [1.135, 7.538, 17.45], [0.282, 0.308, 24.476], [2.243, 2.861, 16.432], [7.281, 4.304, 20.913], [10.473, 5.858, 17.671], [0.536, 9.559, 20.899], [9.627, 7.211, 19.369], [0.075, 4.385, 20.951], [7.287, 5.558, 24.493], [9.039, 6.856, 24.115], [3.787, 2.748, 24.535], [3.791, 4.192, 23.01], [2.038, 0.353, 22.523], [5.627, 4.482, 18.726], [3.79, 5.558, 24.485], [3.695, 9.463, 20.917], [4.994, 7.832, 18.105], [10.312, 2.582, 11.972], [9.978, 7.671, 14.139], [6.804, 5.905, 15.448], [6.335, 1.632, 19.571], [7.906, 3.23, 11.934], [0.762, 2.489, 14.836], [0.867, 1.958, 20.117], [3.837, 1.398, 20.128], [0.535, 0.658, 15.096], [8.623, 10.406, 18.529], [3.052, 4.337, 15.465], [3.16, 7.537, 13.604], [3.913, 8.246, 16.823], [5.554, 8.345, 11.727], [6.436, 7.036, 17.568], [8.53, 9.629, 14.816], [3.454, 9.239, 14.053], [1.828, 7.581, 20.068], [9.069, 4.736, 18.589], [8.471, 10.295, 16.651], [8.784, 1.457, 20.255]]}, "structure_after_r2SCAN": {"cell_angstrom": [10.5, 10.5, 30.0], "elements": "O O Si O O O O Si O O O Si O O O Si O Si Si O O O O O O O Si O Si Si O O O Si O O Si O Si O Si O O O O Si O O Si O Si O O O O Si O O Si O O Si Si O O Si Si O Si Si O O O Hf O Hf O Hf Hf Hf Hf Hf O O O O O Hf O O O O O O O Hf O Hf O Hf O Hf O O Hf O Hf O Hf O O O Hf O O O O Hf O O O O O Hf O Hf Hf O O O Hf O Hf O O O O Hf O Hf O O O O Ge O Ac Ac O O O O O Ge O O Ge O O O O O Ac O Ge Ac", "tags": "0111011001111001111101001101100101010000011001100000110001111011000011011112221212222212111212112221222111221211112221221212112112111111222221211111111111111111111111", "positions_angstrom": [[8.967, 6.445, 8.505], [7.847, 9.125, 12.411], [2.759, 3.118, 11.806], [4.837, 6.988, 9.851], [9.405, 0.626, 8.391], [7.118, 6.834, 13.207], [9.411, 4.94, 10.691], [9.169, 3.607, 6.636], [5.308, 5.463, 5.678], [3.999, 6.435, 14.217], [7.968, 8.628, 16.975], [6.951, 7.811, 11.936], [3.04, 7.396, 11.77], [7.286, 8.563, 8.269], [1.901, 3.538, 7.918], [0.58, 1.292, 12.069], [8.645, 0.724, 10.888], [2.069, 4.398, 9.268], [9.679, 0.024, 9.872], [3.261, 9.271, 10.055], [4.008, 9.13, 7.758], [3.658, 4.72, 9.445], [6.119, 5.39, 8.11], [0.86, 5.498, 9.179], [4.522, 0.285, 11.942], [7.28, 1.132, 13.111], [3.455, 10.267, 8.754], [6.403, 1.663, 10.614], [4.123, 8.084, 10.792], [6.698, 5.622, 6.558], [3.082, 10.198, 5.596], [0.566, 0.418, 10.657], [2.336, 0.606, 7.93], [7.273, 10.088, 13.606], [7.866, 4.524, 6.211], [2.098, 1.765, 12.407], [9.377, 0.523, 6.764], [7.292, 7.122, 6.203], [1.704, 3.716, 6.316], [3.676, 7.601, 5.462], [1.979, 0.696, 6.335], [0.025, 0.409, 13.309], [5.775, 9.649, 13.998], [3.804, 6.419, 7.642], [4.608, 0.813, 9.276], [3.585, 4.82, 14.25], [2.961, 4.331, 12.841], [8.884, 2.026, 6.312], [8.414, 7.812, 9.18], [9.402, 3.874, 8.222], [4.685, 5.792, 8.833], [0.396, 0.261, 6.187], [1.776, 3.558, 10.598], [5.017, 4.169, 14.619], [2.661, 4.949, 5.753], [9.754, 5.168, 9.126], [0.123, 4.007, 5.954], [9.472, 4.721, 13.4], [7.613, 1.715, 11.621], [4.385, 1.32, 14.334], [7.668, 7.334, 10.558], [7.172, 8.71, 6.635], [9.306, 3.971, 11.982], [4.18, 2.734, 11.18], [8.358, 9.813, 6.266], [4.127, 9.036, 6.141], [3.829, 6.07, 6.06], [2.122, 2.226, 5.759], [4.419, 10.434, 13.528], [4.866, 1.345, 10.779], [5.762, 9.239, 5.969], [9.542, 8.902, 9.656], [6.584, 0.825, 16.295], [4.184, 2.953, 18.856], [7.361, 3.566, 15.554], [3.152, 9.686, 22.989], [-0.349, 5.805, 24.469], [1.4, 1.85, 24.093], [1.436, 0.574, 20.363], [6.648, 4.442, 22.999], [4.975, 5.774, 20.325], [1.401, 7.102, 24.097], [8.391, 5.852, 22.518], [6.653, 8.25, 24.524], [8.388, 0.602, 22.506], [-0.35, 8.248, 24.52], [0.264, 9.487, 15.406], [-0.35, 4.439, 22.995], [6.707, 9.936, 20.815], [1.556, 9.928, 18.71], [6.57, 7.042, 20.192], [4.903, 8.572, 22.708], [2.146, 3.294, 18.396], [1.399, 5.851, 22.514], [3.682, 7.165, 19.433], [1.608, 9.274, 16.867], [6.648, 2.997, 24.522], [6.65, 9.688, 22.99], [8.397, 3.326, 22.706], [5.6, 2.328, 15.548], [8.4, 8.572, 22.705], [-0.351, 9.687, 22.991], [6.645, 0.555, 24.464], [8.967, 5.925, 15.792], [7.313, 8.591, 18.916], [4.146, 2.537, 16.902], [8.396, 1.851, 24.092], [4.899, 3.325, 22.708], [1.27, 3.971, 20.121], [4.902, 5.854, 22.516], [0.888, 5.579, 19.062], [0.104, 4.185, 16.818], [8.232, 5.714, 20.344], [1.66, 0.921, 16.2], [3.152, 0.552, 24.462], [1.402, 3.322, 22.703], [-0.349, 2.995, 24.515], [4.84, 10.697, 20.368], [4.898, 0.602, 22.504], [3.151, 8.247, 24.52], [3.188, 4.49, 20.783], [1.401, 8.572, 22.705], [5.198, 9.463, 18.772], [4.902, 7.101, 24.102], [1.35, 7.22, 14.01], [9.291, 3.889, 15.269], [4.898, 1.848, 24.092], [9.317, 1.15, 16.243], [0.592, 7.668, 17.439], [-0.358, 0.555, 24.462], [1.792, 3.003, 16.442], [6.65, 4.526, 20.904], [9.944, 5.977, 17.682], [-0.102, 9.812, 20.894], [9.04, 7.372, 19.36], [-0.538, 4.596, 20.944], [6.647, 5.805, 24.48], [8.399, 7.102, 24.101], [3.147, 2.994, 24.522], [3.15, 4.439, 22.996], [1.397, 0.6, 22.51], [5.04, 4.688, 18.712], [3.15, 5.804, 24.471], [3.072, 9.676, 20.916], [4.429, 8.028, 18.08], [10.256, 2.67, 11.904], [9.629, 7.736, 14.143], [6.418, 6.073, 15.489], [5.732, 1.811, 19.536], [7.848, 3.282, 11.876], [0.353, 2.603, 14.838], [0.275, 2.162, 20.075], [3.226, 1.621, 20.162], [0.166, 0.774, 15.098], [8.095, 10.517, 18.505], [2.559, 4.477, 15.422], [2.895, 7.657, 13.491], [3.393, 8.41, 16.754], [5.462, 8.411, 11.664], [5.915, 7.266, 17.601], [8.258, 9.793, 14.806], [3.224, 9.362, 13.828], [1.194, 7.774, 20.108], [8.496, 4.898, 18.581], [8.057, 10.405, 16.627], [8.212, 1.639, 20.217]]}, "run_times": ["melt and quench of 2 cells with the learned potential PET-MAD, 64 runs (166 atoms): 2,563 to 6,130 s each on 4 vCPUs (AMD EPYC, Intel Xeon).", "r²SCAN relaxation, 128 runs (166 atoms): 280 to 3,673 s each on 16 vCPUs (AMD EPYC, Intel Xeon).", "HSE06 single point, 4 runs (166 atoms): 729 to 1,142 s each on 16 vCPUs (AMD EPYC)."]}